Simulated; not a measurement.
{"formula": "PbZrO3", "space_group": "Pbam", "property": "point defect", "of": {"defect": "Pb vacancy", "site": ["Pb", "4h", 0.1936, 0.1243, 0.5]}, "method": {"name": "HSE06 supercell at one k-point, with the atoms relaxed from where r²SCAN left them after a search in PBEsol, and corrected for its size, with r²SCAN's changes of energy in a larger supercell of 160 atoms", "program": "VASP 6.6.1, with our DFT code for the band gap and the permittivities, and pydefect 0.10.1 for the correction", "known_error": "This sort of defect wasn't checked systematically, but donors' levels deeper than 0.1 eV were 0.3 eV from measured ones on average, and anion vacancies' 0.5 eV; it binds localised holes less deeply than our study in r²SCAN, by up to 2 eV in the widest gaps; those tests had no larger supercell and no relaxation in the hybrid."}, "notes": ["An element's sites are numbered in the order in which the structure lists them.", "In such a compound of Pb, HSE06's gap may be too wide as well as too narrow, and the levels' depths err with it.", "The remaining notes are on the crystal's structure and ground state.", "The gap in r²SCAN is typically 20 to 30% too narrow, by our tests.", "With spin–orbit coupling a gap in r²SCAN is usually too narrow, so it needn't be nearer the real one than the gap without."], "caution": "Some of these results are doubtful; see the notes after them.", "structure": {"cell": {"a": 5.917, "b": 11.825, "c": 8.221}, "sites": [["Pb", "4g", 0.2027, 0.1302, 0], ["Pb", "4h", 0.1936, 0.1243, 0.5], ["Zr", "8i", 0.2397, 0.3762, 0.2504], ["O", "4e", 0, 0, 0.2964], ["O", "4f", 0, 0.5, 0.269], ["O", "4g", 0.1987, 0.9031, 0], ["O", "4h", 0.2233, 0.8444, 0.5], ["O", "8i", 0.0328, 0.2383, 0.2205]], "relaxed_in": "r²SCAN", "starting_structure": "a measured one from the Crystallography Open Database"}, "values": {"host_band_gap_eV": 3.89, "stable_charges": null, "transition_levels": [{"charges": "+2/-2", "above_valence_band_eV": null, "below_conduction_band_eV": null}]}, "ground_state": {"method": "r²SCAN", "program": "our DFT code", "energy_above_hull_meV_per_atom": 34, "magnetic_order": "none"}, "notes_on_the_results": {"notes": ["The perfect crystal gains by a distortion that a defect or a carrier set off in another calculation, so it is probably unstable at 0 K, and these numbers are for the undistorted form.", "Charges from +2 to −2 were calculated, in a supercell of 80 atoms whose images lie 10.1 Å apart. There, at one mean-value k-point, away from Γ, VASP relaxed 73 defect structures with PBEsol, and then, with r²SCAN, the best at each charge that the defect held. A relaxation stops, often at its first step in the second functional, once it is predicted to gain under 4 meV more in the first or 8 meV in the second, and that gain is counted. One that runs out of steps may have up to 50 meV left. The size correction (after Kumagai and Oba) uses a static permittivity of 45 to 153 by axis. Each of two sites of Pb had its own search through the charges. The numbers here are for the site Pb2, on which the defect costs least in r²SCAN, to within 0.1 eV, in mid-gap.", "VASP then relaxed the perfect cell and five of the defect's structures in HSE06, on the same lattice. The perfect cell's atoms moved by up to 0.04 Å, which gained 0.04 eV, and the defect's structures were given the same moves beforehand. The valence-band top is the perfect cell's highest level, moved by r²SCAN's step from its k-point to the true top. The gap of 3.89 eV is HSE06's by our DFT code on r²SCAN's structure, plus the 0.03 eV by which relaxing widened it at the cell's k-point. These values leave out spin–orbit coupling, which narrows the ground state's gap by 0.29 eV.", "The study in r²SCAN has these doubts. A hole traps itself beside it by 0.20 eV, and in the perfect crystal by perhaps 0.29 eV, so the defect hardly binds it, and the energy and levels at a charge of −1 aren't counted. The hybrid started only from its structures, so a level beside a charge of −1 isn't settled here either.", "With r²SCAN, VASP also relaxed the states that are stable or nearly so in a larger supercell, of 160 atoms whose images lie 14.4 Å apart, and corrected them likewise. That changed their energies by +0.05 eV at −1 and +0.04 eV at −2. HSE06 wasn't run in that cell, and its energies at those charges are given the same changes.", "As the Fermi level rises through the gap, the defect's charge seems to go from +2 to −2. (+2/−2) isn't settled, and came out 0.56 eV above the valence-band top and 3.33 eV below the conduction-band bottom. It takes more than one electron at once (negative U), and there the charge +1 lies 0.43 eV higher, 0 lies 0.17 eV higher and −1 lies 0.56 eV higher by a hydrogen-like estimate.", "Counting from the valence-band top, the study from r²SCAN's energies, in HSE06's gap of 3.86 eV on r²SCAN's structure, has (0/−1) not settled; (−1/−2) at 0.20 eV. That study's energy at a charge of −1 isn't plain r²SCAN's, whose self-interaction tends to spread a carrier. The trapped hole's energy is taken from its orbital, as calculated in the same structure without that carrier. Not all of that study's levels are settled.", "At a charge of −2, its 6 nearest O (at first 2.46 to 2.81 Å away) move about 0.2 Å outwards. At a charge of +2, its 6 nearest O (at first 2.46 to 2.81 Å away) move by up to 0.3 Å outwards and 0.1 Å inwards.", "At a charge of 0 it can rearrange, but the best such structure that was found misses being stable by 0.17 eV where it comes nearest: its 6 nearest O (at first 2.46 to 2.81 Å away) move by up to 0.4 Å outwards.", "The defect's own relaxation in HSE06 gained 0.06 eV at +2, 0.06 eV at +1, 0.04 eV at 0, 0.04 eV at −1 and 0.02 eV at −2.", "The following capture's numbers are only for information, and aren't settled, since one of its two states isn't counted as stable. At a charge of +2 the defect can capture an electron from the conduction-band bottom, which frees 2.90 eV. Its luminescence isn't settled, since the run at a charge of +1 with the atoms held didn't finish. This capture is at the level (+2/+1), 0.99 eV above the valence-band top and 2.90 eV below the conduction-band bottom. That isn't among the levels above, since the state at a charge of +1 misses being stable by 0.43 eV where it comes nearest. In that state, with one unpaired electron and 76% of the atoms' spin on one Pb and three O, its 6 nearest O (at first 2.46 to 2.81 Å away) move by up to 0.3 Å outwards.", "At a charge of +2 at least one starting structure didn't settle, or rearranged the whole cell, and is left out. At a charge of 0 or above, the vacancy's holes can bond the anions around it in many ways. So further starting structures brought those anions together, or moved one towards the empty site. The most promising new structures, if any, were also relaxed in r²SCAN, and count where it finds them clearly lower. A still lower one isn't ruled out.", "The levels on the other site are only for information, and are from r²SCAN's energies in the first supercell, counted from HSE06's valence-band top. On Pb1 it costs 0.10 eV more in mid-gap, and has (0/−1) not settled; (−1/−2) at 0.42 eV. So a lower state on another site may have been missed.", "The remaining notes are on the crystal's structure and ground state.", "The ground state's band edges weren't searched for again with spin–orbit coupling, so its gap with that may be too wide."]}, "run_times": {"this_property": ["Our DFT code, r²SCAN single point (40 atoms, 16 k-points): 17 s on 4 vCPUs (AMD EPYC).", "Our DFT code, HSE06 single point with band energies (40 atoms, 18 k-points, bands at 5 k-points): 3.3 min on 32 vCPUs (AMD EPYC).", "Our DFT code, r²SCAN single point with band energies (40 atoms, 32 k-points, bands at 4 k-points): 9 s on 16 vCPUs (AMD EPYC).", "Our DFT code, r²SCAN DFPT Γ-point phonons, permittivity and Born charges with their ground state (40 atoms, 16 k-points, further k-points of its own for the field's response): 2.6 min on 16 vCPUs (AMD EPYC).", "Our DFT code, r²SCAN DFPT Γ-point phonons with their ground state (40 atoms, 72 k-points): 5.9 min on 16 vCPUs (AMD EPYC).", "pydefect, finite-size charge corrections, 87 runs: 2 to 10 s each on 4 vCPUs, summing to 5.1 min.", "Its runs, timed or not, include those on the perfect crystal, and the semilocal search for the defect's structures."]}}